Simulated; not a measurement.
{"formula": "V2O5", "space_group": "Pmmn", "property": "point defect", "of": {"defect": "interstitial V"}, "method": {"name": "HSE06 supercell at one k-point, with the atoms relaxed from where r²SCAN+rVV10 left them after a search in PBEsol, and corrected for its size, with r²SCAN+rVV10's changes of energy in a larger supercell of 224 atoms", "program": "VASP 6.6.1, with our DFT code for the band gap and the permittivities, and pydefect 0.10.1 for the correction", "known_error": "This sort of defect wasn't checked systematically, but donors' levels deeper than 0.1 eV were 0.3 eV from measured ones on average, and anion vacancies' 0.5 eV; those tests had no larger supercell and no relaxation in the hybrid."}, "notes": ["Charges from +5 to +1 were calculated, in a supercell of 112 atoms whose images lie 11.0 Å apart. There, at one mean-value k-point, away from Γ, VASP relaxed 29 defect structures with PBEsol, and then, with r²SCAN+rVV10, the best at each charge that the defect held. A relaxation stops, often at its first step in the second functional, once it is predicted to gain under 4 meV more in the first or 8 meV in the second, and that gain is counted. One that runs out of steps may have up to 50 meV left. The size correction (after Kumagai and Oba) uses a static permittivity of 5 to 27 by axis.", "Only its likeliest places were calculated, so a lower one may have been missed. Only the nearest neighbours are listed, so longer bonds may be left out.", "In such a compound of V, HSE06's gap may be too wide as well as too narrow, and the levels' depths err with it.", "The remaining notes are on the crystal's structure and ground state.", "A real form can lie above another if it is made at high pressure or temperature. DFT can also misrank two forms, as r²SCAN puts rutile above anatase, and hcp Co above bcc.", "In our tests on thirteen oxides of pentavalent V, the gap in r²SCAN was from 13% narrower than the measured one to 30% wider, and more often wider."], "caution": "Some of these results are doubtful; see the notes after them.", "structure": {"origin_choice": 2, "cell": {"a": 3.535, "b": 11.564, "c": 4.222}, "sites": [["V", "4e", 0.25, 0.1018, 0.1118], ["O", "2a", 0.25, 0.25, 1.0064], ["O", "4e", 0.25, 0.1032, 0.4852], ["O", "4e", 0.25, 0.5687, 0.9962]], "relaxed_in": "r²SCAN+rVV10", "starting_structure": "a calculated one from the Materials Project"}, "values": {"host_band_gap_eV": 3.37, "stable_charges": [5, 3, 2, 1, 0], "further_charges_may_be_stable": true, "transition_levels": [{"charges": "+5/+3", "above_valence_band_eV": 1.23, "below_conduction_band_eV": 2.14}, {"charges": "+3/+2", "above_valence_band_eV": 1.88, "below_conduction_band_eV": 1.49}, {"charges": "+2/+1", "above_valence_band_eV": 2.44, "below_conduction_band_eV": 0.93}, {"charges": "+1/0", "above_valence_band_eV": null, "below_conduction_band_eV": null}], "capture_of_a_carrier": {"charge_before": 2, "captures": "hole", "zero_phonon_line_eV": 1.88, "relaxation_energy_eV": 0.84, "mean_phonon_energy_meV": 92, "huang_rhys_factor": 9.1, "classical_barrier_to_nonradiative_capture_eV": 0.32, "emission_peak_if_radiative_eV": 1.04, "emission_width_at_300_K_eV": 0.67}}, "ground_state": {"method": "r²SCAN+rVV10", "program": "our DFT code", "energy_above_hull_meV_per_atom": 13, "magnetic_order": "none"}, "notes_on_the_results": {"notes": ["VASP then relaxed the perfect cell and six of the defect's structures in HSE06, on the same lattice but without dispersion forces. The perfect cell's atoms moved by up to 0.03 Å, which gained 0.65 eV, and the defect's structures were given the same moves beforehand. The valence-band top is the perfect cell's highest level, moved by r²SCAN's step from its k-point to the true top. The gap of 3.37 eV is HSE06's by our DFT code on r²SCAN's structure, plus the 0.11 eV by which relaxing widened it at the cell's k-point.", "With r²SCAN+rVV10, VASP also relaxed the states that are stable or nearly so in a larger supercell, of 224 atoms whose images lie 14.3 Å apart, and corrected them likewise. That changed their energies by +0.64 eV at +5, +0.17 eV at +4, +0.13 eV at +3 and +0.01 eV at +2. HSE06 wasn't run in that cell, and its energies at those charges are given the same changes. A still larger cell might move a level by up to as much again, either way.", "As the Fermi level rises through the gap, the defect's charge goes from +5 to +3, then +2, then +1, then 0. (+5/+3) lies 1.23 eV above the valence-band top and 2.14 eV below the conduction-band bottom. It takes more than one electron at once (negative U), and there the charge +4 lies 0.26 eV higher. (+3/+2) lies 1.88 eV above the valence-band top and 1.49 eV below the conduction-band bottom. (+2/+1) lies 2.44 eV above the valence-band top and 0.93 eV below the conduction-band bottom. (+1/0) isn't settled: at a charge of 0, a further electron may well be held like the one before it, but this method can't show by how much. It isn't known whether the defect can turn negative.", "Counting from the valence-band top, the study from r²SCAN+rVV10's energies, in HSE06's gap of 3.26 eV on r²SCAN's structure, has (+5/+3) at 1.40 eV; (+3/+2) at 2.64 eV; (+2/+1) not settled; (+1/0) not settled. Not all of that study's levels are settled.", "At a charge of +3, with two unpaired electrons and 86% of the atoms' spin on one V, it has 7 O at 2.05 to 2.16 Å. At a charge of +2, with three unpaired electrons and 82% of the atoms' spin on two V, it has 7 O at 1.99 to 2.19 Å. At a charge of +1, with two unpaired electrons and 78% of the atoms' spin on three V, it has 7 O at 2.03 to 2.22 Å, and 3 O atoms have moved 0.6 to 0.7 Å off their sites. At a charge of +5, it has 4 O at 1.61 to 1.88 Å, and one V atom has moved 0.8 Å away from it.", "At a charge of +1 the run of a structure that isn't among the stable ones in r²SCAN didn't finish soundly, and is left out.", "The defect's own relaxation in HSE06 gained 0.20 eV at +5, 0.19 eV at +4, 0.11 eV at +3, 0.43 eV at +2 and 0.77 eV at +1.", "At a charge of +2 the defect can capture a hole from the valence-band top, which frees 1.88 eV. The atoms then move, by 1.7 amu^½ Å in mass-weighted distance, and give 0.84 eV to phonons, so the emission peaks at 1.04 eV. Of that relaxation, 0.27 eV is the correction for the cell's size, mostly for the ions' polarisation beyond it. The motion and its forces are only those within the cell. By the forces that set off that motion, the phonons' mean energy is 92 meV, and so the Huang–Rhys factor is 9.1. That makes the band 0.65 eV wide at half its height in the cold, and 0.67 eV at 300 K. The two states' parabolas cross 0.32 eV up, which is the classical barrier to capture without light. Any error in HSE06's gap passes into these energies. Stiff modes rule the phonons' mean energy, so the Huang–Rhys factor is a lower bound. This isn't the light of a transition within V's own d or f shells, which wasn't calculated. In our one test, HSE06 put the emission of C in GaN 0.6 eV too low.", "Where V has a partly filled d or f shell, its levels are less sure, since its starting structures and spins come from semilocal functionals, and a hybrid too can misplace such a shell. At a charge of +5 the correction for the cell's size is 2.2 eV. It takes the charge as a point, and hasn't been tested here at so high a charge, so what rests on that state is less sure than usual.", "The remaining notes are on the crystal's structure and ground state.", "The crystal's relaxation moved far from the starting structure.", "The crystal lies 13 meV per atom above another structure of this formula, one from our own calculations in space group P4/n."]}, "run_times": {"this_property": ["Our DFT code, r²SCAN single point, 2 runs (14 atoms): 8 s (48 k-points) and 14 s (224 k-points) on 4 vCPUs (AMD EPYC).", "Our DFT code, r²SCAN single point with band energies (14 atoms, 48 k-points, bands at 97 k-points): 6 s on 16 vCPUs (AMD EPYC).", "Our DFT code, r²SCAN single point with band energies, 3 runs (14 atoms): from 8 s (48 k-points, bands at 8 k-points) to 13 s (120 k-points, bands at 4 k-points) on 4 vCPUs (AMD EPYC), summing to 31 s.", "Our DFT code, HSE06 single point with band energies (14 atoms, 64 k-points, bands at 3 k-points): 50 s on 16 vCPUs (AMD EPYC).", "Our DFT code, r²SCAN DFPT Γ-point phonons, permittivity and Born charges with their ground state (14 atoms, 100 k-points, further k-points of its own for the field's response): 26 s on 16 vCPUs (AMD EPYC).", "pydefect, finite-size charge corrections, 46 runs: 2 to 5 s each on 4 vCPUs, summing to 2.5 min.", "Its runs, timed or not, include those on the perfect crystal, and the semilocal search for the defect's structures."]}}